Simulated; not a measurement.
{"formula": "Sr4As2O", "space_group": "I4/mmm", "property": "electronic permittivity and Born charges", "method": {"name": "HSE06 perturbation theory, with the ions held, on the structure from r²SCAN+rVV10", "program": "dft", "known_error": "In our tests of HSE06 on 19 crystals without moments, the electronic permittivity was typically 2% from the measured one, and at worst 35% too low."}, "notes": ["The indices and the reflectance, at normal incidence, hold well below the gap and above the vibrations, and the polarisability is by Clausius and Mossotti's relation. A single permittivity is a mean over directions, and the single index and the reflectance follow from the mean electronic permittivity. The principal indices are listed lowest first, and the birefringence is their spread.", "Tensors have x along a and y in the plane of a and b, and a Born tensor is that of the atom at its site's listed position, with a row for each direction of the field. An element's sites are numbered in the structure's order.", "The structure's stability wasn't tested in HSE06.", "The remaining notes are on the crystal's structure and ground state.", "The gap in r²SCAN+rVV10 is typically 20 to 30% too narrow, by our tests."], "caution": "Some of these results are doubtful; see the notes after them.", "values": {"electronic_permittivity": 6.58, "refractive_index": 2.57, "principal_refractive_indices": [2.508, 2.593, 2.593], "birefringence": 0.085, "reflectance_below_the_gap": 0.193, "electronic_polarisability_Å3_per_formula_unit": 29.5, "electronic_permittivity_tensor": [[6.72, 0, 0], [0, 6.72, 0], [0, 0, 6.29]], "born_charges_e": [{"site": "Sr1", "mean": 2.33, "tensor": [[2.66, 0, 0], [0, 2.15, 0], [0, 0, 2.17]]}, {"site": "Sr2", "mean": 2.35, "tensor": [[2.39, 0, 0], [0, 2.39, 0], [0, 0, 2.26]]}, {"site": "As", "mean": -3.14, "tensor": [[-3.17, 0, 0], [0, -3.17, 0], [0, 0, -3.09]]}, {"site": "O", "mean": -3.06, "tensor": [[-3.25, 0, 0], [0, -3.25, 0], [0, 0, -2.67]]}]}, "structure": {"cell": {"a": 4.827, "c": 16.286}, "sites": [["Sr", "4c", 0, 0.5, 0], ["Sr", "4e", 0, 0, 0.1731], ["As", "4e", 0, 0, 0.3639], ["O", "2a", 0, 0, 0]], "relaxed_in": "r²SCAN+rVV10", "starting_structure": "a calculated one from the Materials Project"}, "ground_state": {"method": "r²SCAN+rVV10", "program": "dft", "energy_above_hull_meV_per_atom": 0, "magnetic_order": "none"}, "notes_on_the_results": {"notes": ["The field's k-mesh was a little too coarse. So HSE06's response is corrected by two thirds of the change that r²SCAN shows from that mesh to a converged one, since HSE06's electronic permittivity changed by about that share in our tests. Uncorrected, the mean electronic permittivity is 6.54."]}, "run_times": {"this_property": ["HSE06 single point (7 atoms, 32 k-points): 18 s on 16 vCPUs (AMD EPYC).", "HSE06 DFPT permittivity and Born charges with their ground state (7 atoms, 32 k-points): 4.5 min on 16 vCPUs (AMD EPYC).", "HSE06 DFPT permittivity and Born charges with their ground state (7 atoms, 147 k-points): 18 min on 32 vCPUs (AMD EPYC).", "r²SCAN DFPT permittivity and Born charges with their ground state, 2 runs (7 atoms): 91 s (32 k-points) and 3.9 min (72 k-points, 864-point k-mesh for the field's response in a reduced basis) on 4 vCPUs (AMD EPYC).", "r²SCAN DFPT permittivity and Born charges with their ground state (7 atoms, 147 k-points): 64 s on 16 vCPUs (AMD EPYC).", "Together these used 11 vCPU-hours."]}}